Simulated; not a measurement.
{"formula": "In4Ti3Br12", "space_group": "Cm", "property": "a calculation that gave no result", "of": {"calculation": "a slab", "settings": {"faces": 3, "most_electrons": 3000, "hybrid_electrons": 1650, "states": true, "thickness": 12, "hybrid": true}, "face": "(2 0 -1)", "cut": "2 of 2"}, "method": {"name": "a slab, for the crystal as relaxed in r²SCAN+U+rVV10 (U = 1.4 eV on Ti)", "program": "dft"}, "notes": ["The remaining notes are on the crystal's structure and ground state.", "In our tests on five chlorides and bromides, the gap in r²SCAN with a U was up to 1.5 eV too narrow.", "r²SCAN+U+rVV10 can choose the wrong magnetic order, or give one to a crystal that really has none.", "With a U, an order of the d orbitals can distort a crystal far more than it really does."], "caution": "Some of these results are doubtful; see the notes after them.", "structure": {"cell": {"a": 12.755, "b": 7.373, "c": 13.015, "beta": 107.67}, "sites": [["In", "2a", 0, 0, 0], ["In", "2a", 0.1678, 0, 0.592], ["In", "2a", 0.3661, 0, 0.2168], ["In", "2a", 0.5978, 0, 0.8242], ["Ti", "2a", 0.6683, 0, 0.1543], ["Ti", "2a", 0.7545, 0, 0.4025], ["Ti", "2a", 0.8483, 0, 0.6638], ["Br", "2a", 0.0516, 0, 0.7786], ["Br", "2a", 0.4691, 0, 0.0314], ["Br", "2a", 0.6409, 0, 0.5419], ["Br", "2a", 0.8754, 0, 0.2713], ["Br", "4b", 0.128, 0.2511, 0.2809], ["Br", "4b", 0.2121, 0.2516, 0.0292], ["Br", "4b", 0.3056, 0.252, 0.7807], ["Br", "4b", 0.3851, 0.2557, 0.5334]], "relaxed_in": "r²SCAN+U+rVV10 (U = 1.4 eV on Ti)", "starting_structure": "a calculated one from the Materials Cloud three-dimensional crystals database, as copied in the data set Massive Atomic Diversity"}, "ground_state": {"method": "r²SCAN+U+rVV10", "program": "dft", "energy_above_hull_meV_per_atom": 3, "magnetic_order": "antiferromagnetic", "kind_of_order_is_decided_in_this_method": false}, "notes_on_the_results": {"notes": ["Those differ slightly, which adds to the error of any difference between the runs, and can by itself fail a check.", "The slab of (2 0 -1) gave no values. A run needed more time or memory than it was given.", "The remaining notes are on the crystal's structure and ground state.", "The crystal's relaxation began in space group R-3m with 19 atoms in the primitive cell, and didn't keep that symmetry.", "The magnetic order is undecided, since the lowest states are too close to rank with confidence.", "The gap depends on the order: in r²SCAN+U+rVV10 and on the same k-points, another state, with a net moment of 2.0 μB per formula unit, has a gap that is 0.12 eV narrower."]}, "run_times": {"this_calculation": ["The learned potential PET-OMat, first guess at the structure, which DFT may not use (38 atoms): 20 s on 4 vCPUs (AMD EPYC).", "The learned potential PET-OMat, screening and relaxations of candidate slabs, 5 runs: from 2.5 min (at most 96 atoms, 1 face) to 11 min (at most 200 atoms, 7 faces) on 16 vCPUs, summing to 24 min.", "r²SCAN+U+rVV10 single point, 5 runs (spin-polarised, cell with vacuum): from 5.6 min (114 atoms, 4 k-points) to 54 min (114 atoms, 24 k-points) on 32 vCPUs (AMD EPYC), summing to 97 min.", "r²SCAN+U+rVV10 single point, 8 runs (spin-polarised): from 19 s (38 atoms, 12 k-points) to 9.7 min (76 atoms, 6 k-points, cell with vacuum) on 16 vCPUs (AMD EPYC), summing to 25 min.", "r²SCAN+U+rVV10 single point, out of memory, 2 runs (114 atoms, spin-polarised, cell with vacuum): 40 s (4 k-points) and 65 s (24 k-points) on 32 vCPUs.", "r²SCAN+U+rVV10 single point, 2 runs (114 atoms, 3 k-points, spin-polarised, cell with vacuum): 24 to 31 min each on 32 vCPUs (AMD EPYC).", "r²SCAN+U+rVV10 single point with band energies (38 atoms, 9 k-points, bands at 1 k-point, spin-polarised): 21 s on 16 vCPUs (AMD EPYC).", "HSE06 single point with band energies (38 atoms, 9 k-points, bands at 2 k-points, spin-polarised): 96 s on 32 vCPUs (AMD EPYC).", "Together these used 96 vCPU-hours."]}}